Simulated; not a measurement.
{"formula": "Mn2O(PO4)", "space_group": "C2/c", "property": "Bader charges", "method": {"name": "r²SCAN+U (U = 1.7 eV on Mn), with Bader's analysis of the density", "program": "our DFT code", "known_error": "In our tests on over 100 crystals, our DFT code's and VASP's mean charges of an element differed by 0.01 e in the median, and by about 0.3 e at most, in perchlorates, where our DFT code's match a calculation with all the electrons."}, "notes": ["Sites are numbered by element in the order of the structure's list, and are given only where an element's atoms differ by 0.05 e or more.", "A Bader charge is not an oxidation state: in a salt it's usually smaller, and in an alloy it also counts how the atoms share the space.", "Our own script averages the atoms' charges, and gives any maximum of the density on a bond between two like atoms of a non-metal or metalloid to those atoms.", "The remaining notes are on the crystal's structure and ground state.", "In our tests on oxides of divalent Mn or Ni, the gap in r²SCAN with a U was mostly too narrow, by up to 1.8 eV.", "r²SCAN+U can choose the wrong magnetic order, or give one to a crystal that really has none."], "caution": "The crystal's structure or ground state is in some doubt; see the notes after the results.", "structure": {"cell": {"a": 8.055, "b": 7.564, "c": 7.064, "beta": 120.86}, "sites": [["Mn", "4a", 0, 0, 0], ["Mn", "4c", 0.25, 0.25, 0], ["P", "4e", 0, 0.369, 0.25], ["O", "4e", 0, 0.9008, 0.25], ["O", "8f", 0.0375, 0.2461, 0.0995], ["O", "8f", 0.1798, 0.4838, 0.3771]], "relaxed_in": "r²SCAN+U (U = 1.7 eV on Mn)", "starting_structure": "a calculated one from the Materials Project"}, "values": {"mean_charges_e": {"Mn": 1.74, "P": 3.89, "O": -1.47}, "charges_of_unlike_sites_e": {"Mn1": 1.87, "Mn2": 1.6, "O1": -1.23, "O2": -1.51, "O3": -1.56}, "mean_basin_volumes_Å3": {"Mn": 9.1, "P": 2.8, "O": 14.3}}, "ground_state": {"method": "r²SCAN+U", "program": "our DFT code", "energy_above_hull_meV_per_atom": 21, "magnetic_order": "antiferromagnetic"}, "notes_on_the_results": {"notes": ["The remaining notes are on the crystal's structure and ground state.", "Another structure of this formula, one from the Materials Project in space group P-1, lies 20 meV per atom below the crystal.", "In rougher runs, whose k-points may differ, another magnetic order lies only 1.6 meV per Mn below the one that is given, and has a gap in r²SCAN+U that is about 0.3 eV wider.", "In its magnetic order, a distortion shifts atoms by up to 0.01 Å, which is averaged out in the structure that is given."]}, "run_times": {"this_property": ["Our DFT code, r²SCAN+U single point with Bader charges (32 atoms, 100 k-points, spin-polarised): 3.8 min on 16 vCPUs (Intel Xeon)."]}}